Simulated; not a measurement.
{"formula": "Cs2Hg(CO3)2", "space_group": "C2/m", "property": "refractive index and optical absorption", "method": {"name": "r²SCAN by independent particles, moved to HSE06's gap, without excitons, local fields, phonons or spin–orbit coupling", "program": "dft", "known_error": "In our tests on 54 crystals with direct gaps over 1.2 eV, it missed the refractive index measured below the gap by 3% on average, while Abbe numbers were about a quarter too high, and absorption near the edge was often only half the measured."}, "notes": ["Local fields, which are strong in a molecule or a molecular ion, would lower the index most along its bonds, and can halve the birefringence, though they hardly changed a carbonate's. If p, d or f levels of Hg form a band edge, spin–orbit coupling mixes them, which can brighten a weak or forbidden transition, though not one that parity forbids, and can shrink the spread between polarisations.", "The onsets share the error of HSE06's gap. In our tests on 150 semiconductors to which it gave 1 to 4 eV, HSE06 missed the measured gap by 0.3 eV on average, and was up to about 1 eV too narrow in ionic ones.", "The remaining notes are on the crystal's structure and ground state.", "The gap in r²SCAN is typically 20 to 30% too narrow, by our tests."], "structure": {"cell": {"a": 12.066, "b": 5.188, "c": 7.125, "beta": 114.14}, "sites": [["Cs", "4i", 0.1853, 0, 0.6875], ["Hg", "2a", 0, 0, 0], ["C", "4i", 0.4974, 0, 0.2113], ["O", "4i", 0.3838, 0, 0.1137], ["O", "8j", 0.0597, 0.2856, 0.266]], "relaxed_in": "r²SCAN", "starting_structure": "a calculated one from the Alexandria database"}, "values": {"refractive_index_at_long_wavelengths": 1.68, "electronic_permittivity": 2.83, "refractive_index_at_589_nm": 1.71, "refractive_index_at_589_nm_by_polarisation": {"at 29° from c": 1.61, "at 53° from a": 1.71, "along b": 1.81}, "birefringence_at_long_wavelengths": 0.17, "birefringence_at_589_nm": 0.2, "abbe_number": null, "onset_of_direct_absorption_at_1_per_μm_eV": 3.26, "onset_above_band_gap_eV": 0.71, "onset_of_direct_absorption_at_10_per_μm_eV": 5.36, "direct_absorption_at_589_nm_per_μm": 0, "efficiency_of_an_ideal_solar_cell_0.5_μm_thick_by_direct_absorption_percent": 2.8}, "ground_state": {"method": "r²SCAN", "program": "dft", "energy_above_hull_meV_per_atom": 13, "magnetic_order": "none"}, "notes_on_the_results": {"notes": ["Every transition is moved up by 1.13 eV, which makes the least direct gap 2.59 eV, as in HSE06. The band gap in HSE06 is 2.55 eV, and without phonons nothing is absorbed between the two.", "The transition across r²SCAN's least direct gap, at Γ, is forbidden or nearly so: its Kane energy 2|p|²/m is under 0.01 eV. The first transition at that point whose mean Kane energy is 1 eV or more lies 2.85 eV higher.", "Direct absorption that is under 1 per μm, but can still matter in a thick piece, begins at the least direct gap of 2.59 eV.", "Some polarisation reaches 1 per μm at 3.25 eV, and at 4.86 eV all of them do, a spread of 1.61 eV. The first polarisation lies along b and the last at 30° from c, 90° apart. In between, the strongest absorption falls back to 1.3 per μm, at 3.79 eV.", "Up to 10 eV, the mean ε₂, smoothed by 0.1 eV, has peaks of 0.40 at 3.4 eV, 2.4 at 5.6 eV and 3.4 at 9.1 eV.", "The mean index rises by 0.0287 from 656 to 486 nm, for an Abbe number of 24.8, which doesn't count, since the crystal absorbs at or near those wavelengths.", "Sunlight (AM1.5G) offers 5.6 mA/cm² above the band gap of 2.55 eV, of which a film 500 nm thick on a mirror, with no reflection at its front, absorbs 1.4. With only the radiative loss of a perfect absorber with that gap, a film's efficiency would be 2.8%."]}, "run_times": {"this_property": ["HSE06 single point with band energies (11 atoms, 72 k-points, bands at 3 k-points): 13 s on 16 vCPUs (AMD EPYC).", "r²SCAN single point with independent-particle optics (11 atoms, 100 k-points, 82 bands, k·p interpolation between the k-points): 24 s on 4 vCPUs (AMD EPYC).", "r²SCAN single point with independent-particle optics (11 atoms, 100 k-points, 1 k-point for the optics, 16 empty bands): 9 s on 4 vCPUs (AMD EPYC).", "Together these used 5.7 vCPU-minutes."]}}